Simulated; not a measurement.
{"formula": "Pd5Ag5Au2", "space_group": "C2/m", "property": "Mössbauer parameters", "of": {"nucleus": "197Au"}, "method": {"name": "r²SCAN", "program": "dft", "known_error": "Those of linear gold(I) were 11 to 38% too small, and those of square-planar gold(III) up to 1.9 mm/s off, most of all where the measured one is near zero."}, "notes": ["Spin–orbit coupling is left out, which can move the gradients at and beside Au. In our tests it moved some heavy elements' by next to nothing, and Bi's in Bi₂Se₃ by over half."], "structure": {"cell": {"a": 11.948, "b": 4.04, "c": 8.991, "beta": 116.13}, "sites": [["Pd", "2a", 0, 0, 0], ["Pd", "4i", 0.1683, 0, 0.5007], ["Pd", "4i", 0.2503, 0, 0.2529], ["Ag", "2d", 0, 0.5, 0.5], ["Ag", "4i", 0.3342, 0, 0.9996], ["Ag", "4i", 0.4134, 0, 0.7482], ["Au", "4i", 0.0835, 0, 0.7481]], "relaxed_in": "r²SCAN", "starting_structure": "a calculated one from the Alexandria database"}, "values": {"sites": {"Au": {"isomer_shift_mm_per_s": null, "quadrupole_splitting_mm_per_s": -0.49, "Vzz_1e21_V_per_m2": -4.39, "asymmetry": 0.54, "Vzz_axis": "at 24° to its shortest bond (to Pd)"}}}, "ground_state": {"method": "r²SCAN", "program": "dft", "energy_above_hull_meV_per_atom": 6, "magnetic_order": "none"}, "notes_on_the_results": {"notes": ["The parameters are for atoms at rest. Velocities are for the γ ray of 77.3 keV. The splitting has the sign of eQVzz, for the ground level's tabulated quadrupole moment Q of +547 mb (Stone, IAEA, INDC(NDS)-0833, 2021).", "At Au the isomer shift comes out as +1.09 mm/s.", "At Au, a coarser mesh of k-points changes the quadrupole splitting by 0.03 mm/s.", "By Löwdin's projections in the DFT code, Au's d orbitals hold 9.78 electrons, and dxy + dx²−y² − (dxz + dyz)/2 − dz² is +0.01, with z along the axis of Vzz. These counts move charge from anions to cations, so they compare only between sites with like neighbours, and to about 0.03 electron. A positive imbalance makes Vzz more positive, but uneven p orbitals, which aren't counted, often outweigh it.", "The isomer shift is against a source in Pt, from the density at the nucleus by a straight line that is fitted to the measured shifts of 12 sites. It misses those by nearly a fifth of their range, so the shift isn't given as a value."]}, "run_times": {"this_property": ["r²SCAN single point with electric field gradients (12 atoms, 960 k-points): 66 s on 16 vCPUs (Intel Xeon).", "r²SCAN single point with electric field gradients on a coarser k-mesh as a check (12 atoms, 480 k-points): 38 s on 4 vCPUs (Intel Xeon).", "r²SCAN single point (12 atoms, 480 k-points): 29 s on 16 vCPUs (AMD EPYC).", "Together these used 28 vCPU-minutes."]}}